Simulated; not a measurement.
{"formula": "ScVO4", "space_group": "Cmcm", "property": "point defect", "of": {"defect": "Mg on Sc's site"}, "method": {"name": "r²SCAN supercell at one k-point, searched from several starting structures in PBEsol, relaxed in VASP, given its energies by single points in our DFT code, corrected for its size, and set against HSE06's band edges", "program": "VASP 6.6.1 for the supercells' structures, with our DFT code for their energies, our DFT code for the band edges and the permittivity, and pydefect 0.10.1 for the correction", "known_error": "Twenty-four acceptors' levels were 0.26 eV from measured ones on average, and mostly too deep, and localised holes were up to 0.8 eV too deep; formation energies were 0.5 eV off for Schottky and Frenkel pairs, nearly all in halides, and a like calculation of neutral oxygen vacancies was 0.8 eV off. All those tests but the oxygen vacancies' had VASP's energies for the supercells, and not our DFT code's. The cells weren't relaxed again in our DFT code, which would usually change the energies only slightly. A capture's relaxation and emission peak are more sensitive to that."}, "notes": ["Charges from +1 to −1 were calculated, in a supercell of 72 atoms whose images lie 9.5 Å apart. There, at one mean-value k-point, away from Γ, VASP relaxed ten defect structures with PBEsol, and then, with r²SCAN, the best at each charge that the defect held. A relaxation stops, often at its first step in the second functional, once it is predicted to gain under 4 meV more in the first or 8 meV in the second, and that gain is counted. One that runs out of steps may have up to 50 meV left. The size correction (after Kumagai and Oba) uses a static permittivity of 12.6 to 14.8 by axis.", "The remaining notes are on the crystal's structure and ground state.", "In our tests on thirteen oxides of pentavalent V, the gap in r²SCAN was from 13% narrower than the measured one to 30% wider, and more often wider."], "caution": "Some of these results are doubtful; see the notes after them.", "structure": {"cell": {"a": 5.682, "b": 8.43, "c": 6.518}, "sites": [["Sc", "4a", 0, 0, 0], ["V", "4c", 0, 0.3599, 0.25], ["O", "8f", 0, 0.2449, 0.0433], ["O", "8g", 0.24, 0.9752, 0.25]], "relaxed_in": "r²SCAN", "starting_structure": "a calculated one from the Open Quantum Materials Database"}, "values": {"host_band_gap_eV": 4.63, "stable_charges": null, "transition_levels": [{"charges": "+1/0", "above_valence_band_eV": null, "below_conduction_band_eV": null}, {"charges": "0/-1", "above_valence_band_eV": null, "below_conduction_band_eV": null}], "formation_energy_with_fermi_level_at_valence_band_top_eV": {"+1": null, "0": 2.12, "-1": 3.02}, "formation_energy_with_fermi_level_in_mid_gap_eV": 0.71, "growth_for_these_energies": {"favours_the_defect": "most", "chemical_potentials_from_elements_at_0_K_eV": {"Mg": -5.2, "Sc": -8.1}, "in_equilibrium_with": ["O₂ gas at 1000 K and 1 bar", "solid Mg₂V₂O₇ from the Materials Project"]}, "unpaired_electrons": {"+1": null, "0": 1, "-1": 0}, "capture_of_a_carrier": {"charge_before": 0, "captures": "electron", "zero_phonon_line_eV": 3.73, "relaxation_energy_eV": 1.07, "mean_phonon_energy_meV": 84, "huang_rhys_factor": 12.8, "classical_barrier_to_nonradiative_capture_eV": 1.64, "emission_peak_if_radiative_eV": 2.65, "emission_width_at_300_K_eV": 0.74}}, "ground_state": {"method": "r²SCAN", "program": "our DFT code", "energy_above_hull_meV_per_atom": 13, "magnetic_order": "none"}, "notes_on_the_results": {"notes": ["Aligned by the mean electrostatic potential, HSE06's valence-band top lies 0.66 eV below r²SCAN's, and its conduction-band bottom 0.56 eV above r²SCAN's, whose gap is 3.41 eV with the supercell's settings. Unless it is said below, a deep level stays put while those edges move, so its depth changes by that edge's shift.", "The formation energies and levels are from single points in our DFT code with r²SCAN, at the same k-point, on the structures that VASP relaxed: the perfect cell's and the defect's at charges of +1 and −1, and also as the trapped hole distorts it. The elements' energies are our DFT code's too, as the chemical potentials are. The structures, the spins, the orbitals that decide which states count and the relaxation that follows a capture are VASP's. So are r²SCAN's own gap and band edges above, and the energy by which the perfect crystal traps a carrier, which therefore compares only roughly with the energies here.", "The level (+1/0) isn't settled, since if the localised hole comes out too deep, it comes out too near the valence band. At the level (0/−1) the hole is localised on a single O (one with 1 Mg and 1 V neighbours). Its energy is taken from the orbital that it empties, in the distorted cell with that orbital filled, since r²SCAN would spread it out, and moves with the valence-band top from r²SCAN to HSE06.", "At a charge of −1, it has 6 O at 2.06 to 2.16 Å, where Sc had 6 O at 2.08 to 2.14 Å. At a charge of +1, it has 5 O at 1.96 to 2.24 Å, where Sc had 6 O at 2.08 to 2.14 Å (of which 1 O is now 2.39 Å away), and lies 0.4 Å off the site, and one O atom has moved 1.3 Å off its site, and two O have formed a bond of 1.48 Å. At a charge of 0 the defect has the localised hole. 65% of its orbital is on one O, with 8% on one V nearby. The O's bond to V, of 1.65 Å, lengthens by 0.14 Å, and its bond to Mg, of 2.06 Å, lengthens by 0.09 Å.", "At a charge of 0 the defect can capture an electron from the conduction-band bottom, which frees 3.73 eV. The atoms then move, by 1.7 amu^½ Å in mass-weighted distance, and give 1.07 eV to phonons, so the emission peaks at 2.65 eV. Of that relaxation, 0.33 eV is the correction for the cell's size, mostly for the ions' polarisation beyond it. The motion and its forces are only those within the cell. By the forces that set off that motion, the phonons' mean energy is 84 meV, and so the Huang–Rhys factor is 13. That makes the band 0.71 eV wide at half its height in the cold, and 0.74 eV at 300 K. The two states' parabolas cross 1.6 eV up, which is the classical barrier to capture without light. Any error in HSE06's gap passes into these energies. Stiff modes rule the phonons' mean energy, so the Huang–Rhys factor is a lower bound. The electron is taken from its band's edge, though by this method it first traps itself in this crystal, by 0.39 eV, which would lower the zero-phonon line by as much. In our tests in GaN, this method's emission peaks were 0.15 to 0.9 eV too low.", "By this method a hole also traps itself in the perfect crystal, by 0.45 eV, so no more than the rest of its depth binds it to the defect.", "O₂ is taken as no richer than at 1000 K and 1 bar, and all else is at 0 K. With the Fermi level less than 1.61 eV below the conduction-band bottom its energy is below zero, so it would form until it had pushed the Fermi level back.", "The charge 0 is stable by only 0.29 eV, which is within this method's error, so it may not be stable at all. This Mg has no valence electron left to give once the defect's charge is −1, so at +1 the further holes are on the host's atoms. Only the nearest neighbours are listed, so longer bonds may be left out. In such a compound of V, HSE06's gap may be too wide as well as too narrow, and the levels' depths err with it. The edges' error also passes into the formation energies of charged states, and of those with a shallow or localised carrier.", "With two or more holes, this defect may have a lower structure than the search found, since two O atoms can then bond, and not every pair was tried. So the values that this is likeliest to change aren't given, and the others are for the structures that were found.", "The remaining notes are on the crystal's structure and ground state.", "The crystal lies 13 meV per atom above another structure of this formula, a measured one (COD 4501809) in space group I4_1/amd."]}, "run_times": {"this_property": ["Our DFT code, r²SCAN single point (12 atoms, 60 k-points): 7 s on 4 vCPUs (AMD EPYC).", "Our DFT code, HSE06 single point with band energies (12 atoms, 45 k-points, bands at 5 k-points): 53 s on 16 vCPUs (AMD EPYC).", "Our DFT code, r²SCAN single point with band energies (12 atoms, 180 k-points, bands at 4 k-points): 8 s on 4 vCPUs (AMD EPYC).", "Our DFT code, r²SCAN DFPT Γ-point phonons, permittivity and Born charges with their ground state (12 atoms, 60 k-points, further k-points of its own for the field's response): 19 s on 16 vCPUs (AMD EPYC).", "pydefect, finite-size charge corrections, 17 runs: 2 to 4 s each on 4 vCPUs, summing to 46 s.", "Our DFT code, r²SCAN single point, 4 runs (72 atoms, 1 k-point): from 20 s (charged cell) to 40 s on 4 vCPUs (Intel Xeon), summing to 1.8 min.", "Our DFT code, r²SCAN single point with band energies (12 atoms, 180 k-points, bands at 16 k-points): 23 s on 4 vCPUs (Intel Xeon).", "Its runs, timed or not, include those on the perfect crystal, and any on an element, but not those behind its hull of competing phases."]}}